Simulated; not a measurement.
{"formula": "Hg2Os2O7", "space_group": "Fd-3m", "property": "magnetic ground state among collinear orders", "method": {"name": "r²SCAN", "program": "dft", "known_error": "On oxides and halides that come out as metals without a U in our tests, it told rightly whether a magnet has a net moment or is an antiferromagnet in 25 of 44, and gave moments to 32 of 38 that have no magnetic order. Its competing phases and elements may have used any of our builds. Put on one zero, their energies agreed within 0.13 meV per atom in nine of ten, but about one magnetic run in fifty ended in another state."}, "notes": ["The moments are spins alone, and a site's is that within a sphere whose radius is about 0.4 of its atom's shortest bond. That holds only a third to three quarters of a 4d or 5d ion's spin.", "A label such as O2 counts that element's sites, in the structure's order.", "The values with spin–orbit coupling rest on a further run, with no atom moved and the spins started along c. All the others leave it out.", "Without a U, r²SCAN can turn an insulating oxide or halide with moments into a metal.", "The magnetic orders were compared without spin–orbit coupling, which is strong on Os, and can change which is lowest.", "r²SCAN can give a metal moments that are too large, or that the real one lacks, and can choose the wrong order."], "caution": "Some of these results are doubtful; see the notes after them.", "values": {"magnetic_order": "antiferromagnetic", "kind_of_order_is_decided_in_this_method": true, "net_moment_μB_per_formula_unit": 0.0, "site_moments_μB": {"Os": [1.0, -1.0], "O2": [0.1, -0.1, 0.0]}, "with_spin_orbit": {"sizes_of_spin_moments_μB": {"Os": 0.94}}, "without_it_on_the_same_k_points": {"sizes_of_spin_moments_μB": {"Os": 1.01}}, "list_of_orders": [{"order": "the ground state's order (spins opposed in 2/3 of the Os–Os pairs at 3.63 Å and 1/3 at 6.28 Å)", "energy_meV_per_magnetic_atom": -99}, {"order": "spins opposed in 2/3 of the Os–Os pairs at 3.63 Å and 2/3 at 6.28 Å", "energy_meV_per_magnetic_atom": -83}, {"order": "spins opposed in half of the Os–Os pairs at 3.63 Å and half at 6.28 Å", "energy_meV_per_magnetic_atom": -53}, {"order": "spins opposed in 1/3 of the Os–Os pairs at 3.63 Å and 2/3 at 6.28 Å (0.5 μB on Os)", "energy_meV_per_magnetic_atom": -6.3}, {"order": "parallel spins (0.2 μB on Os)", "energy_meV_per_magnetic_atom": 0}]}, "structure": {"origin_choice": 2, "cell": {"a": 10.285}, "sites": [["Hg", "16c", 0, 0, 0], ["Os", "16d", 0.5, 0.5, 0.5], ["O", "8a", 0.125, 0.125, 0.125], ["O", "48f", 0.4348, 0.125, 0.125]], "relaxed_in": "r²SCAN", "starting_structure": "a calculated one from the Materials Project"}, "measured": ["The measured magnetic order is antiferromagnetic, probably in an all-in–all-out pattern, at 2.3 K, by muon spin rotation, on a polycrystal (Kataoka et al., arXiv:2112.11558, 2021).", "A real order can be non-collinear, or repeat over a longer distance than any of the few arrangements that are calculated."], "ground_state": {"method": "r²SCAN", "program": "dft", "energy_above_hull_meV_per_atom": 0}, "notes_on_the_results": {"notes": ["By their coarse meshes of k-points, the list's energies can be several meV off.", "Spins are opposed in 2/3 of the Os–Os pairs at 3.64 Å.", "This is the lowest state found from 15 collinear starts. The list's distances and energies, per Os, are from rougher runs with fewer k-points, on the structure relaxed from parallel spins. With the two compared states relaxed and with the full k-points, this state lies 150 meV per Os below parallel spins. The list leaves out the state without moments, which lies at +2.2.", "In its magnetic order, a distortion shifts atoms by up to 0.06 Å, which is averaged out in the structure that is given. Before that averaging, Os has 6 O (2 at 1.91, 2 at 1.93 and 2 at 1.97 Å)."]}}